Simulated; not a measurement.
{"title": "Selective deposition: Hf(NMe₂)₄ [tetrakis(dimethylamido)hafnium] on a layer of the inhibitor benzotriazole on bare W(110)", "layer": {"each_molecule_binds_by": "benzotriazole → C₆H₅N₃*", "molecules_in_the_full_cell": 3, "molecules_per_nm2": 2.0, "note": "The layer is taken as given here, whether or not it would form and last at a process's temperature."}, "notation": "A star marks what is bound to the surface, and an inhibitor's group is written as its formula in square brackets.", "series": [{"series": "Selective deposition: Hf(NMe₂)₄ [tetrakis(dimethylamido)hafnium] on a layer of benzotriazole on each surface", "what_changes": "the surface"}, {"series": "Selective deposition: each precursor on a layer of benzotriazole on bare W(110)", "what_changes": "the precursor"}, {"series": "Selective deposition: Hf(NMe₂)₄ [tetrakis(dimethylamido)hafnium] on a layer of each inhibitor on bare W(110)", "what_changes": "the inhibitor"}], "method": {"slab": "The slab was cut from the bulk crystal, with 4 atomic layers. The lowest 2 are held at the bulk's places. Its pattern was then repeated in a wider cell. Learned potentials proposed the layer's packing. For this record DFT relaxed all but the 42 held atoms of the slab's 126 (W₈₄C₁₈H₁₅N₉), in a periodic cell of 12.94 by 12.94 Å at 118° (1.48 nm²) that is 30 Å high. Those atoms and that height are the full layer's.", "dft": "Plane-wave PAW DFT, with a cutoff of 510 eV (around which the plane waves fade out), a 2×2 mesh of k-points shifted from Γ by 0.5 and 0.5 of a step, Gaussian smearing of 0.2 eV and a dipole correction. Each gas is one molecule in a box, at the same cutoff. Structures were converged on r²SCAN+rVV10's own forces, to 0.05 eV/Å, or at worst 0.1, unless a doubt says otherwise, by our optimiser, in which a learned potential only chooses the next point. Each energy is then a single point with a search for lower electronic states, magnetic ones included. The values in optB88-vdW and rev-vdW-DF2 are such single points on r²SCAN+rVV10's structures, and not those methods' own minima or saddles.", "search": "The structures were proposed by the potential PET-MAD (PET-MAD-S 1.6, learned from r²SCAN without spin), with D3(BJ) added. For binding, the whole precursor was dropped on the layer from up to 32 starts, and the lowest were briefly annealed with the layer. A reaction's own start counts as bound too, unless the potential's way in to it has a hump that would hinder it. A lower start behind such a hump is noted, or listed as a reaction if it binds by over 1.8 eV. Each search's energies count from the lowest, in DFT, of a few forms of the layer alone, among them any lower one that it had itself made. These reactions were searched, unless a note says otherwise: the sort that is fastest on the clean face and up to two others, at the roomiest places that the layer leaves, and the likeliest of a few sorts of attack on the inhibitor. For each, the precursor was lowered into the layer from up to 32 starts, held with its bonds half made, and annealed. The lowest structures were climbed to saddles, or scanned along those bonds. Where the top was low, the precursor was also drawn back out by stages, to look for a higher point on its way in. DFT then converged the best path's top and its products, but didn't follow the path between them. A saddle has a negative curvature in DFT along the reacting bonds, and may have soft unstable motions besides. Where none was reached, the top is a structure that springs held, without the springs' energy, which can lie above or below the true saddle. Where the way in has a top too, the values are for the one whose free energy at 500 K is estimated to be higher, and each rate takes whichever is higher by its own method and temperature. A second learned potential also annealed some of the best structures, and its structure is used where DFT found that clearly lower. A lower pose or path, or another reaction altogether, may exist.", "states": "All of these are r²SCAN+rVV10's, unless a key names another method. An atom's number is its place in the cell, and a bonded neighbour is any atom within about 1.3 times the sum of the covalent radii, which at a saddle can be a mere contact. Energies count from the surface before the step, with any arriving gas far away. The dipole is the whole cell's, and is positive where its positive end is on top. The room above a site is the mean distance to the inhibitors' nearest heavy atom from points 1.5, 3 and 4.5 Å above it, each counted up to 6 Å. Positions are those of the precursor and the atoms that hold it, with the vacuum along +z.", "rates": "Rates are by transition-state theory, from each named method's energies on r²SCAN+rVV10's structures, with a value for each temperature. The spread is the range of the methods' logarithms. rev-vdW-DF2 and optB88-vdW are close kin, so their agreement shows little. Gases are ideal, with their translation, rigid rotation, symmetry number and spin. Estimated vibrations come from a rule of ours, which turns a gas's rigid motions into soft vibrations and is fitted to calculated ones, so their prefactors are only typical ones. On 919 calculated states, most of them outside that fit, it misses the free energy's thermal part by 12% on average (about 13-fold in a rate at 280 °C), and by far more with bulky ligands, so it's shifted to match a like calculated state where there is one. For a bulky precursor that is bonded or reacting on an insulator's layer, that shift instead comes from fits of ours to how tightly its structure is held, made on about 4,000 calculated states. With each face left out in turn, they miss those states' thermal part by 5% on average (about threefold in a rate at 250 °C). They're less sure in the most crowded states, and at a top that is no saddle. On a conductor's layer the same fits are used, and are less sure, since they were made on insulators. They're corrected there by half of their mean miss on the clean face, for that precursor or else for others. Every site is taken to cover 0.2 nm², to match the calculated one, to ignore its neighbours and to trap each molecule that strikes it while it's empty. Desorption follows from that by detailed balance. “At once” marks a constant over kT/h, about 10¹³ s⁻¹, where this theory fails and no spread is given. A reaction's rate is how fast an unreacted site is converted for good, if that were its only reaction. A product can fall back until its by-product leaves, or until a further step uses it up, which is assumed to take a second. Only the time that a site spends unreacted is counted, so a rate can exceed that step's. An H atom that splits off an arriving molecule on a metal is assumed not to return. The rate includes the wait for a molecule, so it can't exceed the collisions, and methods that all reach that limit may still differ on the barrier. Tunnelling, other conformers and a weakly bound molecule's free gliding are left out, so the spread isn't the whole error. These are single steps on an ideal face, and not rates of growth."}, "known_errors": ["This method's transition states missed our check against measurements: r²SCAN+rVV10 put 18 of 19, mostly of small molecules on silicon and metals, lower against the gas than experiments do, and was off by 0.38 eV on average (76% of their mean size, or 3.7 decades in a rate at 250 °C), and rev-vdW-DF2 by 0.30 eV (59%). A second check judged r²SCAN+rVV10's mean errors by pass marks that we fixed beforehand. Its measurements are mostly of small molecules, and its desorptions mostly of weakly bound ones, near 200 K. The 55 free-energy barriers to desorption from metals were 22% off, mostly too high, which passes, but is no better than guessing one value for all (rev-vdW-DF2 was 30% off, mostly too low, and misses). Without Au and Ag r²SCAN+rVV10's error is 32%, which would miss. The 31 on bare oxides and graphite were 18% off, which passes (rev-vdW-DF2 was 29% off, and misses). The 20 prefactors of desorption were 1.5 decades off, mostly too high, which only just passes, but is no better than guessing one value for all. The 16 free-energy barriers to a first reaction on metals were 26% off, mostly too low, which misses (rev-vdW-DF2 was 26% off, mostly too low, and misses). The 14 free-energy barriers to a layer's decomposition on metals were 51% off, mostly too high, which misses, and is no better than guessing one value for all (rev-vdW-DF2 was 50% off, and misses). The worst was four times too high, in a perfect layer that left its fragments no free site, and 3 more layers gave no value. The 10 chances that a precursor reacts at a collision were 4.2 decades off, too high in 8, which misses, and is no better than guessing one value for all (rev-vdW-DF2 was 4.0 decades off, too high in 8, and misses). About half of those references are our estimates from the dose that saturates a face, whereas the calculation is for its best site. The 12 chances that H₂ or CH₄ reacts at a collision with a metal were 1.6 decades off, too high in 12, which passes (rev-vdW-DF2 was 1.0 decades off, too high in 10, and passes). The 43 full layers' densities were 27% off, which misses. On metals the outcome was right for 42 of 43 molecules that react on heating, and 18 of 27 that leave whole, which misses. Another 5 of its slowest cases hadn't ended. No rate was checked for a precursor of Mo, Ru or Hf, on a native oxide, or for any precursor on a layer.", "The layer is one packing in a small periodic cell, on an ideal slab, and a missing molecule repeats in every cell. A real layer has a range of gaps, and boundaries and dirt, and can spread aside to make room. A co-reactant can also change it, as by hydrolysing a silane's remaining ligands. So these numbers don't say whether a real film grows. No barrier in a layer has been checked against a measurement.", "Forty cases on layers were searched again, from another seed and with twice the effort. In r²SCAN+rVV10, 76 bound states moved by 0.06 eV on average (5% of the binding), and three were lower by 0.2 to 0.9 eV. 126 reactions' tops moved by 0.15 eV (13% of their mean distance from the gas's level): 12 were lower by 0.2 to 1.3 eV, and 14 higher by 0.2 to 1.0. So the fastest rate at 250 °C moved over a hundredfold on 17 of 75 faces. Both searches share their potentials and their rules for sites, and can miss the same path.", "Outside the rates, energies are electronic ones, extrapolated to no smearing, with no zero-point, thermal or entropy terms and no spin–orbit coupling. They hold for this slab and coverage, and the slab's size wasn't varied for this case.", "These are calculated steps on ideal slabs, and no forecast of whether or where a film grows, even where the methods agree. A rule that we built on such steps called 22 of 50 published cases of selective deposition rightly (44%), where always saying “no selectivity” gets 25."], "on_the_full_layer": {"the_layer_alone": {"room_above_the_roomiest_site_Å": 3.1, "work_function_eV": 3.67, "dipole_e_Å": 1.13}, "binding": {"value": {"quantity": "adsorption energy of the whole precursor, which is negative where it binds", "eV": {"r²SCAN+rVV10": -1.12, "optB88-vdW": -1.25, "rev-vdW-DF2": -0.94}, "agreement": "The slab's 3 methods with dispersion agree on the sign, and span 0.31 eV, or 28% of r²SCAN+rVV10's value."}, "held_by": "hydrogen bonding of its N to an inhibitor's H", "shortest_distances_Å": {"its N to an inhibitor's H": 2.35}, "height_of_its_Hf_above_the_undisturbed_layer's_highest_heavy_atom_Å": 1.6, "bader_charge_of_the_bound_molecule_e": 0.02}, "reactions": [{"sort": "scission of one of its C–H bonds", "equation": "Hf(NMe₂)₄ → C₈H₂₃HfN₄* + H*, by C–H scission", "outcome": "DFT converged a saddle, which in the learned potential leads from the whole precursor to the products. On the way in between the inhibitors, the potential found no hump that lay above both its own top of the reaction and a level 1.1 eV under the gas.", "values": [{"quantity": "energy of the saddle, from the layer and the gas apart", "eV": {"r²SCAN+rVV10": -0.28, "optB88-vdW": -0.33, "rev-vdW-DF2": -0.08}, "agreement": "The slab's 3 methods with dispersion agree on the sign, and span 0.25 eV, or 89% of r²SCAN+rVV10's value."}, {"quantity": "barrier, from the bound precursor to the saddle", "eV": {"r²SCAN+rVV10": 0.85, "optB88-vdW": 0.92, "rev-vdW-DF2": 0.86}, "agreement": "The slab's 3 methods with dispersion span 0.07 eV, or 8% of r²SCAN+rVV10's value."}, {"quantity": "that top less the same reaction's on the clean face, each from its own reactants apart, in its own cell and at its own best site, which needn't be the same one", "eV": {"r²SCAN+rVV10": 3.34, "optB88-vdW": 2.6, "rev-vdW-DF2": 2.96}, "agreement": "The slab's 3 methods with dispersion agree on the sign, and span 0.74 eV, or 22% of r²SCAN+rVV10's value."}, {"quantity": "reaction energy with all the products on the surface, from the layer and the gas apart", "eV": {"r²SCAN+rVV10": -0.75, "optB88-vdW": -0.71, "rev-vdW-DF2": -0.47}, "agreement": "The slab's 3 methods with dispersion agree on the sign, and span 0.28 eV, or 37% of r²SCAN+rVV10's value."}], "states": [{"state": "the reaction's top", "energy_eV": -0.28, "lengths_Å": {"C128–H132": 1.74, "H132–W64": 1.95, "C128–W84": 3.34}, "height_of_its_Hf_above_the_undisturbed_layer's_highest_heavy_atom_Å": 1.5, "bonded_neighbours_Å": {"W64": "H132 1.95, N117 2.19, 10 W at 2.66 to 3.23", "W84": "H132 1.98, 10 W at 2.64 to 3.18", "C128": "H133 1.08, H131 1.09, N129 1.33", "H132": "W64 1.95, W84 1.98"}, "bader_charges_e": {"W64": 0.35, "W84": 0.14, "C128": 0.56, "H132": -0.35}, "work_function_eV": 2.65, "dipole_e_Å": 1.97}, {"state": "the products on the surface", "energy_eV": -0.75, "lengths_Å": {"C128–H132": 2.98, "H132–W64": 2.02, "C128–W84": 4.85}, "height_of_its_Hf_above_the_undisturbed_layer's_highest_heavy_atom_Å": 0.8, "bonded_neighbours_Å": {"W64": "H132 2.02, N117 2.18, 10 W at 2.68 to 3.25", "W84": "H132 1.88, 10 W at 2.66 to 3.15", "C128": "H133 1.08, H131 1.09, N129 1.30", "H132": "W84 1.88, W64 2.02, W68 2.08"}, "bader_charges_e": {"W64": 0.36, "W84": 0.17, "C128": 0.58, "H132": -0.5}, "work_function_eV": 3.07, "dipole_e_Å": 1.62}]}, {"sort": "scission of its Hf–NMe₂ bond", "equation": "Hf(NMe₂)₄ → Hf(NMe₂)₃* + NMe₂*", "outcome": "DFT converged a saddle, which in the learned potential leads from the whole precursor to the products. On the way in between the inhibitors, the potential found no hump that lay above both its own top of the reaction and a level 1.1 eV under the gas.", "values": [{"quantity": "energy of the saddle, from the layer and the gas apart", "eV": {"r²SCAN+rVV10": 0.67, "optB88-vdW": 0.76, "rev-vdW-DF2": 0.96}, "agreement": "The slab's 3 methods with dispersion agree on the sign, and span 0.29 eV, or 43% of r²SCAN+rVV10's value."}, {"quantity": "barrier, from the bound precursor to the saddle", "eV": {"r²SCAN+rVV10": 1.8, "optB88-vdW": 2.02, "rev-vdW-DF2": 1.9}, "agreement": "The slab's 3 methods with dispersion span 0.22 eV, or 12% of r²SCAN+rVV10's value."}, {"quantity": "that top less the same reaction's on the clean face, each from its own reactants apart, in its own cell and at its own best site, which needn't be the same one", "eV": {"r²SCAN+rVV10": 4.26, "optB88-vdW": 3.73, "rev-vdW-DF2": 3.96}, "agreement": "The slab's 3 methods with dispersion agree on the sign, and span 0.53 eV, or 12% of r²SCAN+rVV10's value."}, {"quantity": "reaction energy with all the products on the surface, from the layer and the gas apart", "eV": {"r²SCAN+rVV10": -1.4, "optB88-vdW": -1.34, "rev-vdW-DF2": -1.11}, "agreement": "The slab's 3 methods with dispersion agree on the sign, and span 0.29 eV, or 21% of r²SCAN+rVV10's value."}], "states": [{"state": "the reaction's top", "energy_eV": 0.67, "lengths_Å": {"Hf127–N129": 2.61, "N129–W84": 2.6}, "height_of_its_Hf_above_the_undisturbed_layer's_highest_heavy_atom_Å": 0.7, "bonded_neighbours_Å": {"W84": "N129 2.60, 10 W at 2.69 to 3.29", "Hf127": "N147 2.03, N156 2.05, N138 2.05, N129 2.61, H136 2.18, C100 2.44, C130 2.71", "N129": "C130 1.46, C128 1.48, W84 2.60, Hf127 2.61"}, "bader_charges_e": {"W84": 0.26, "Hf127": 2.37, "N129": -1.15}, "work_function_eV": 3.56, "dipole_e_Å": 1.22}, {"state": "the products on the surface", "energy_eV": -1.4, "lengths_Å": {"Hf127–N129": 6.07, "N129–W84": 2.22}, "height_of_its_Hf_above_the_undisturbed_layer's_highest_heavy_atom_Å": 0.4, "bonded_neighbours_Å": {"W84": "N129 2.22, 10 W at 2.67 to 3.25", "Hf127": "N138 2.01, N156 2.01, N147 2.02, N105 2.20, C106 2.86", "N129": "C128 1.47, C130 1.48, W84 2.22, W64 2.40"}, "bader_charges_e": {"W84": 0.34, "Hf127": 2.39, "N129": -1.17}, "work_function_eV": 2.92, "dipole_e_Å": 1.74}]}, {"sort": "an attack at the inhibitor's own N–H", "equation": "[C₆H₄N₃]H* + Hf(NMe₂)₄ → [C₆H₄N₃]Hf(NMe₂)₃* + HNMe₂", "outcome": "DFT converged a saddle, which in the learned potential leads from the whole precursor to the products. On the way in between the inhibitors, the potential found no hump that lay above both its own top of the reaction and a level 1.1 eV under the gas.", "values": [{"quantity": "energy of the saddle, from the layer and the gas apart", "eV": {"r²SCAN+rVV10": -0.82, "optB88-vdW": -0.83, "rev-vdW-DF2": -0.59}, "agreement": "The slab's 3 methods with dispersion agree on the sign, and span 0.24 eV, or 29% of r²SCAN+rVV10's value."}, {"quantity": "barrier, from the bound precursor to the saddle", "eV": {"r²SCAN+rVV10": 0.3, "optB88-vdW": 0.42, "rev-vdW-DF2": 0.35}, "agreement": "The slab's 3 methods with dispersion span 0.12 eV, or 40% of r²SCAN+rVV10's value."}, {"quantity": "reaction energy with all the products on the surface, from the layer and the gas apart", "eV": {"r²SCAN+rVV10": -1.73, "optB88-vdW": -1.66, "rev-vdW-DF2": -1.36}, "agreement": "The slab's 3 methods with dispersion agree on the sign, and span 0.37 eV, or 21% of r²SCAN+rVV10's value."}, {"quantity": "reaction energy with its last product in the gas, from the layer and the gas apart", "eV": {"r²SCAN+rVV10": -1.06, "optB88-vdW": -0.93, "rev-vdW-DF2": -0.78}, "agreement": "The slab's 3 methods with dispersion agree on the sign, and span 0.28 eV, or 26% of r²SCAN+rVV10's value."}], "states": [{"state": "the reaction's top", "energy_eV": -0.82, "lengths_Å": {"H111–N129": 1.39, "Hf127–N103": 3.72, "N103–H111": 1.22, "Hf127–N129": 2.14}, "height_of_its_Hf_above_the_undisturbed_layer's_highest_heavy_atom_Å": 1.4, "bonded_neighbours_Å": {"N103": "H111 1.22, C102 1.46, W70 2.15, W75 2.26, W79 2.45", "H111": "N103 1.22", "Hf127": "N147 2.01, N138 2.03, N156 2.04, N129 2.14", "N129": "C130 1.46, C128 1.47, Hf127 2.14"}, "bader_charges_e": {"N103": -1.28, "H111": 0.48, "Hf127": 2.39, "N129": -1.22}, "work_function_eV": 2.96, "dipole_e_Å": 1.71}, {"state": "the products on the surface", "energy_eV": -1.73, "lengths_Å": {"H111–N129": 1.03, "Hf127–N103": 2.25, "N103–H111": 3.3, "Hf127–N129": 2.48}, "height_of_its_Hf_above_the_undisturbed_layer's_highest_heavy_atom_Å": 0.2, "bonded_neighbours_Å": {"N103": "C102 1.47, W70 2.20, W75 2.37, W79 2.63, Hf127 2.25", "H111": "N129 1.03", "Hf127": "N138 2.04, N147 2.06, N156 2.12, N103 2.25, N129 2.48, C102 2.57", "N129": "H111 1.03, C130 1.47, C128 1.47, Hf127 2.48"}, "bader_charges_e": {"N103": -1.31, "H111": 0.42, "Hf127": 2.43, "N129": -1.12}, "work_function_eV": 3.43, "dipole_e_Å": 1.33}, {"state": "the surface without what leaves", "energy_eV": -1.06, "lengths_Å": {"Hf127–N103": 2.26}, "height_of_its_Hf_above_the_undisturbed_layer's_highest_heavy_atom_Å": -0.1, "bonded_neighbours_Å": {"N103": "C102 1.49, W70 2.12, W75 2.23, W79 2.24, Hf127 2.26", "Hf127": "N138 2.01, N147 2.04, N156 2.06, N103 2.26, C102 2.39"}, "bader_charges_e": {"N103": -1.38, "Hf127": 2.38}, "work_function_eV": 3.48, "dipole_e_Å": 1.28}], "positions_Å": {"the reaction's top": "W70 4.63 7.60 12.75; W75 4.42 10.37 12.80; W79 7.14 8.83 12.57; C102 6.77 8.79 14.69; N103 5.38 8.94 14.27; H111 4.80 8.76 15.33; Hf127 5.74 9.71 17.89; C128 4.62 7.10 16.90; N129 4.44 8.53 16.66; C130 3.02 8.87 16.77; H131 4.25 6.82 17.89; H132 4.08 6.51 16.14; H133 5.67 6.82 16.81; H134 2.62 8.57 17.75; H135 2.44 8.36 16.01; H136 2.87 9.95 16.65; C137 5.62 8.69 20.82; N138 4.95 9.36 19.72; C139 3.62 9.78 20.12; H140 5.07 7.80 21.15; H141 6.62 8.38 20.52; H142 5.72 9.36 21.69; H143 3.09 10.27 19.31; H144 3.66 10.49 20.96; H145 3.01 8.93 20.45; C146 8.49 10.16 18.84; N147 7.66 9.17 18.19; C148 8.34 7.90 18.06; H149 7.93 11.09 19.03; H150 9.37 10.42 18.24; H151 8.84 9.80 19.82; H152 7.73 7.17 17.52; H153 9.28 8.01 17.51; H154 8.58 7.48 19.05; C155 6.59 12.44 16.92; N156 5.46 11.67 17.41; C157 4.34 12.52 17.76; H158 7.48 11.80 16.81; H159 6.38 12.87 15.93; H160 6.85 13.26 17.60; H161 4.60 13.24 18.55; H162 3.99 13.12 16.90; H163 3.48 11.94 18.10"}}], "rates": {"celsius": [150, 250, 350], "gas_pressure_Pa": 10, "log10_collisions_with_a_site_per_second": [4.1, 4.1, 4.0], "the_whole_molecule": {"vibrations": "estimated", "entropy_of_adsorption_J_per_mol_K_at_250_C_and_1_bar": -215, "desorption": {"log10_prefactor_per_second_at_250_C": 19.1, "arrhenius_activation_energy_eV_at_250_C": {"r²SCAN+rVV10": 1.01, "rev-vdW-DF2": 0.83, "optB88-vdW": 1.14}, "log10_rate_constant_per_second": {"r²SCAN+rVV10": [7.0, 9.3, 10.9], "rev-vdW-DF2": [9.2, 11.1, 12.4], "optB88-vdW": [5.5, 8.1, 9.9], "spread": [3.7, 3.0, 2.5]}}, "log10_share_of_sites_taken_if_it_did_not_react": {"r²SCAN+rVV10": [-2.9, -5.3, -6.8], "rev-vdW-DF2": [-5.1, -7.0, -8.3], "optB88-vdW": [-1.4, -4.0, -5.8], "spread": [3.7, 3.0, 2.5]}}, "reactions": [{"equation": "Hf(NMe₂)₄ → C₈H₂₃HfN₄* + H*, by C–H scission", "note": "By r²SCAN+rVV10 at 150 °C its H could return within a second, so its rate holds only if that H is carried off.", "vibrations": "estimated", "over_its_transition_state_from_the_bound_molecule": {"log10_prefactor_per_second_at_250_C": 11.1, "log10_rate_constant_per_second": {"r²SCAN+rVV10": [3.2, 4.7, 5.7], "rev-vdW-DF2": [3.1, 4.6, 5.7], "optB88-vdW": [2.3, 4.0, 5.1], "spread": [0.9, 0.7, 0.6]}}, "log10_rate_per_site_per_second_if_it_were_the_only_reaction": {"r²SCAN+rVV10": [0.3, -0.6, -1.1], "rev-vdW-DF2": [-2.0, -2.4, -2.7], "optB88-vdW": [0.9, -0.1, -0.7], "spread": [2.9, 2.3, 2.0]}}, {"equation": "Hf(NMe₂)₄ → Hf(NMe₂)₃* + NMe₂*", "vibrations": "estimated", "over_its_transition_state_from_the_bound_molecule": {"log10_prefactor_per_second_at_250_C": 8.6, "log10_rate_constant_per_second": {"r²SCAN+rVV10": [-11.9, -8.0, -5.3], "rev-vdW-DF2": [-13.1, -9.0, -6.2], "optB88-vdW": [-14.5, -10.1, -7.1], "spread": [2.6, 2.1, 1.8]}}, "log10_rate_per_site_per_second_if_it_were_the_only_reaction": {"r²SCAN+rVV10": [-14.8, -13.3, -12.2], "rev-vdW-DF2": [-18.2, -16.0, -14.5], "optB88-vdW": [-15.9, -14.2, -12.9], "spread": [3.4, 2.7, 2.3]}}, {"equation": "[C₆H₄N₃]H* + Hf(NMe₂)₄ → [C₆H₄N₃]Hf(NMe₂)₃* + HNMe₂, where the inhibitor's group is in square brackets", "vibrations": "estimated", "over_its_transition_state_from_the_bound_molecule": {"log10_prefactor_per_second_at_250_C": 10.4, "arrhenius_activation_energy_eV_at_250_C": {"r²SCAN+rVV10": 0.13, "rev-vdW-DF2": 0.18, "optB88-vdW": 0.25}, "log10_rate_constant_per_second": {"r²SCAN+rVV10": [8.9, 9.2, 9.4], "rev-vdW-DF2": [8.3, 8.7, 9.0], "optB88-vdW": [7.5, 8.0, 8.4], "spread": [1.4, 1.2, 1.0]}}, "log10_reverse_rate_constant_per_second": {"r²SCAN+rVV10": [6.0, 7.8, 9.1], "rev-vdW-DF2": [7.6, 9.1, 10.2], "optB88-vdW": [7.0, 8.6, 9.7], "spread": [1.6, 1.3, 1.1]}, "desorption_of_its_by_product": {"log10_rate_constant_per_second": {"r²SCAN+rVV10": [12.4, "at once", "at once"], "rev-vdW-DF2": ["at once", "at once", "at once"], "optB88-vdW": [11.6, 13.0, "at once"]}}, "log10_chance_that_a_colliding_molecule_reacts_before_it_leaves": {"r²SCAN+rVV10": [0.0, -0.4, -1.5], "rev-vdW-DF2": [-1.0, -2.5, -3.4], "optB88-vdW": [0.0, -0.4, -1.5], "spread": [1.0, 2.1, 1.9]}, "log10_rate_per_site_per_second_if_it_were_the_only_reaction": {"r²SCAN+rVV10": [4.1, 3.7, 2.5], "rev-vdW-DF2": [3.1, 1.6, 0.6], "optB88-vdW": [4.1, 3.7, 2.6], "spread": [1.0, 2.1, 2.0]}}]}}, "on_the_layer_with_one_molecule_missing": {"the_layer_alone": {"room_above_the_roomiest_site_Å": 4.3, "work_function_eV": 3.93, "dipole_e_Å": 0.91}, "binding": {"value": {"quantity": "adsorption energy of the whole precursor, which is negative where it binds", "eV": {"r²SCAN+rVV10": -2.44, "optB88-vdW": -1.83, "rev-vdW-DF2": -1.83}, "agreement": "The slab's 3 methods with dispersion agree on the sign, and span 0.61 eV, or 25% of r²SCAN+rVV10's value."}, "held_by": "bonding of its Hf to the face's W and bonding of its N to the face's W", "shortest_distances_Å": {"its Hf to the face's W": 3.04}, "height_of_its_Hf_above_the_undisturbed_layer's_highest_heavy_atom_Å": 0.4, "bader_charge_of_the_bound_molecule_e": -0.28}, "reactions": [{"sort": "scission of one of its C–H bonds", "equation": "Hf(NMe₂)₄ → C₈H₂₃HfN₄* + H*, by C–H scission", "outcome": "DFT converged a saddle, which in the learned potential leads from the whole precursor to the products. On the way in between the inhibitors, the potential found no hump that lay above both its own top of the reaction and a level 1.1 eV under the gas.", "values": [{"quantity": "energy of the saddle, from the layer and the gas apart", "eV": {"r²SCAN+rVV10": -1.99, "optB88-vdW": -1.28, "rev-vdW-DF2": -1.4}, "agreement": "The slab's 3 methods with dispersion agree on the sign, and span 0.71 eV, or 36% of r²SCAN+rVV10's value."}, {"quantity": "barrier, from the bound precursor to the saddle", "eV": {"r²SCAN+rVV10": 0.45, "optB88-vdW": 0.55, "rev-vdW-DF2": 0.43}, "agreement": "The slab's 3 methods with dispersion span 0.12 eV, or 27% of r²SCAN+rVV10's value."}, {"quantity": "that top less the same reaction's on the clean face, each from its own reactants apart, in its own cell and at its own best site, which needn't be the same one", "eV": {"r²SCAN+rVV10": 1.62, "optB88-vdW": 1.65, "rev-vdW-DF2": 1.64}, "agreement": "The slab's 3 methods with dispersion agree on the sign, and span 0.03 eV, or 2% of r²SCAN+rVV10's value."}, {"quantity": "reaction energy with all the products on the surface, from the layer and the gas apart", "eV": {"r²SCAN+rVV10": -3.2, "optB88-vdW": -2.45, "rev-vdW-DF2": -2.52}, "agreement": "The slab's 3 methods with dispersion agree on the sign, and span 0.75 eV, or 23% of r²SCAN+rVV10's value."}], "states": [{"state": "the reaction's top", "energy_eV": -1.99, "lengths_Å": {"C143–H149": 1.46, "H149–W65": 1.81, "C143–W65": 2.46}, "height_of_its_Hf_above_the_undisturbed_layer's_highest_heavy_atom_Å": 0.3, "bonded_neighbours_Å": {"W65": "H149 1.81, C143 2.46, 10 W at 2.69 to 3.20", "C143": "H148 1.10, H147 1.11, N142 1.45, W65 2.46, Hf113 2.56", "H149": "W65 1.81, W70 2.09"}, "bader_charges_e": {"W65": 0.19, "C143": 0.11, "H149": -0.17}, "work_function_eV": 3.24, "dipole_e_Å": 1.48}, {"state": "the products on the surface", "energy_eV": -3.2, "lengths_Å": {"C143–H149": 2.74, "H149–W65": 1.94, "C143–W65": 2.24}, "height_of_its_Hf_above_the_undisturbed_layer's_highest_heavy_atom_Å": 0.3, "bonded_neighbours_Å": {"W65": "H149 1.94, C143 2.24, 10 W at 2.71 to 3.22, Hf113 3.62", "C143": "H148 1.09, H147 1.12, N142 1.47, W65 2.24, Hf113 2.55", "H149": "W71 1.85, W65 1.94, W66 2.04"}, "bader_charges_e": {"W65": 0.39, "C143": -0.05, "H149": -0.48}, "work_function_eV": 3.29, "dipole_e_Å": 1.44}], "positions_Å": {"the reaction's top": "W64 2.39 3.81 12.73; W65 2.12 6.55 12.67; W66 -0.61 8.19 12.59; W70 4.61 7.67 12.76; W81 -0.11 2.70 12.85; W82 -0.44 5.46 12.77; Hf113 0.81 4.32 15.26; C114 -1.08 1.88 15.98; N115 0.06 2.31 15.17; C116 1.27 1.61 15.62; H117 -1.17 0.78 15.96; H118 -0.97 2.18 17.03; H119 -2.01 2.30 15.59; H120 1.69 0.99 14.81; H121 1.06 0.95 16.47; H122 2.07 2.29 15.94; C123 -0.39 7.33 15.34; N124 -0.54 5.92 15.05; C125 -1.69 5.34 15.76; H126 0.63 7.68 15.20; H127 -1.05 7.96 14.69; H128 -0.72 7.58 16.36; H129 -2.61 5.44 15.19; H130 -1.79 5.77 16.76; H131 -1.55 4.26 15.88; C132 1.00 5.64 18.07; N133 0.95 4.36 17.38; C134 1.11 3.34 18.39; H135 0.21 5.72 18.83; H136 0.87 6.49 17.39; H137 1.96 5.79 18.59; H138 0.34 3.42 19.17; H139 1.05 2.34 17.98; H140 2.08 3.42 18.90; C141 3.87 4.10 15.81; N142 2.90 4.63 14.83; C143 2.69 6.05 15.01; H144 3.93 3.02 15.69; H145 4.86 4.53 15.66; H146 3.53 4.33 16.83; H147 1.78 6.30 15.60; H148 3.50 6.48 15.61; H149 3.09 7.11 14.09"}}], "not_searched": ["No further reaction was searched, since in the learned potential the precursor reacts freely with the face itself."], "rates": {"celsius": [150, 250, 350], "gas_pressure_Pa": 10, "log10_collisions_with_a_site_per_second": [4.1, 4.1, 4.0], "the_whole_molecule": {"vibrations": "estimated", "entropy_of_adsorption_J_per_mol_K_at_250_C_and_1_bar": -343, "desorption": {"log10_prefactor_per_second_at_250_C": 25.8, "arrhenius_activation_energy_eV_at_250_C": {"r²SCAN+rVV10": 2.37, "rev-vdW-DF2": 1.76, "optB88-vdW": 1.76}, "log10_rate_constant_per_second": {"r²SCAN+rVV10": [-2.5, 2.9, 6.5], "rev-vdW-DF2": [4.8, 8.8, 11.5], "optB88-vdW": [4.8, 8.8, 11.5], "spread": [7.3, 5.9, 5.0]}}, "log10_share_of_sites_taken_if_it_did_not_react": {"r²SCAN+rVV10": [0.0, 0.0, -2.5], "rev-vdW-DF2": [-0.7, -4.7, -7.4], "optB88-vdW": [-0.7, -4.7, -7.4], "spread": [0.7, 4.7, 4.9]}}, "reactions": [{"equation": "Hf(NMe₂)₄ → C₈H₂₃HfN₄* + H*, by C–H scission", "vibrations": "estimated", "over_its_transition_state_from_the_bound_molecule": {"log10_prefactor_per_second_at_250_C": 13.2, "arrhenius_activation_energy_eV_at_250_C": {"r²SCAN+rVV10": 0.4, "rev-vdW-DF2": 0.39, "optB88-vdW": 0.51}, "log10_rate_constant_per_second": {"r²SCAN+rVV10": [8.4, 9.3, 10.0], "rev-vdW-DF2": [8.6, 9.5, 10.1], "optB88-vdW": [7.2, 8.3, 9.1], "spread": [1.4, 1.2, 1.0]}}, "log10_reverse_rate_constant_per_second": {"r²SCAN+rVV10": [-1.6, 1.2, 3.2], "rev-vdW-DF2": [-0.7, 2.0, 3.8], "optB88-vdW": [-1.2, 1.6, 3.4], "spread": [0.9, 0.8, 0.6]}, "log10_chance_that_a_colliding_molecule_reacts_before_it_leaves": {"r²SCAN+rVV10": [0.0, 0.0, 0.0], "rev-vdW-DF2": [0.0, -0.1, -1.4], "optB88-vdW": [0.0, -0.6, -2.4], "spread": [0.0, 0.6, 2.4]}, "log10_rate_per_site_per_second": {"r²SCAN+rVV10": [4.1, 4.1, 4.0], "rev-vdW-DF2": [4.1, 4.0, 2.6], "optB88-vdW": [4.1, 3.5, 1.7], "spread": [0.0, 0.6, 2.3]}}]}}, "run_times": ["annealing of the layer with the learned potential PET-MAD and D3(BJ), 2 runs (112 to 126 atoms): 194 to 222 s each on 16 vCPUs (AMD EPYC, Intel Xeon).", "search for the precursor's poses on the layer with the learned potential PET-MAD and D3(BJ), 2 runs (149 to 163 atoms): 651 to 753 s each on 16 vCPUs (Intel Xeon).", "search for the precursor's reaction in the layer with the learned potential PET-MAD and D3(BJ), 4 runs (149 to 163 atoms): 2,111 to 3,509 s each on 16 vCPUs (AMD EPYC, Intel Xeon).", "r²SCAN+rVV10 relaxation of a molecule in the DFT code, with the learned potential PET-MAD choosing the steps (37 atoms): 169 s on 16 vCPUs (AMD EPYC).", "r²SCAN+rVV10 single point of a molecule in the DFT code, with a search for lower electronic states (37 atoms): 47 s on 16 vCPUs (AMD EPYC).", "r²SCAN+rVV10 relaxation, with the learned potential PET-MAD choosing the steps, 14 runs (112 to 163 atoms): 47 to 942 s each on 16 vCPUs (AMD EPYC, Intel Xeon).", "anneals by molecular dynamics, and relaxations with a learned potential, and not DFT, 8 runs (149 to 163 atoms): 66 to 205 s each on one shared H100.", "r²SCAN+rVV10 single point, with a search for lower electronic states, 13 runs (112 to 163 atoms): 799 to 3,582 s each on 16 vCPUs (AMD EPYC, Intel Xeon).", "r²SCAN+rVV10 search for a saddle in the DFT code, with the learned potential PET-MAD choosing the steps, 7 runs (149 to 163 atoms): 245 to 5,228 s each on 16 vCPUs (AMD EPYC, Intel Xeon).", "r²SCAN+rVV10 relaxation of a molecule in the DFT code, with the learned potential PET-MAD choosing the steps (10 atoms): 28 s on 8 vCPUs (AMD EPYC).", "r²SCAN+rVV10 single point of a molecule in the DFT code, with a search for lower electronic states (10 atoms): 24 s on 8 vCPUs (AMD EPYC).", "rev-vdW-DF2 single point, with a search for lower electronic states, 13 runs (112 to 163 atoms): 392 to 1,692 s each on 16 vCPUs (AMD EPYC, Intel Xeon).", "optB88-vdW single point, with a search for lower electronic states, 13 runs (112 to 163 atoms): 500 to 2,711 s each on 16 vCPUs (AMD EPYC, Intel Xeon).", "rev-vdW-DF2 single point of a molecule in the DFT code, with a search for lower electronic states (37 atoms): 23 s on 16 vCPUs (AMD EPYC).", "optB88-vdW single point of a molecule in the DFT code, with a search for lower electronic states (37 atoms): 24 s on 16 vCPUs (AMD EPYC).", "rev-vdW-DF2 single point of a molecule in the DFT code, with a search for lower electronic states (10 atoms): 25 s on 8 vCPUs (Intel Xeon).", "optB88-vdW single point of a molecule in the DFT code, with a search for lower electronic states (10 atoms): 25 s on 8 vCPUs (Intel Xeon)."]}